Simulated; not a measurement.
{"formula": "Pd3Ag4Au4", "space_group": "Amm2", "property": "Mössbauer parameters", "of": {"nucleus": "197Au"}, "method": {"name": "r²SCAN", "program": "dft", "known_error": "Those of linear gold(I) were 11 to 38% too small, and those of square-planar gold(III) up to 1.9 mm/s off, most of all where the measured one is near zero."}, "notes": ["Spin–orbit coupling is left out, which can move the gradients at and beside Au. In our tests it moved some heavy elements' by next to nothing, and Bi's in Bi₂Se₃ by over half."], "caution": "Some of these results are doubtful; see the notes after them.", "structure": {"cell": {"a": 8.038, "b": 4.019, "c": 11.952}, "sites": [["Pd", "2a", 0, 0, 0], ["Pd", "4c", 0.2552, 0, 0.1623], ["Ag", "2a", 0, 0, 0.3312], ["Ag", "2b", 0.5, 0, 0.3345], ["Ag", "4c", 0.255, 0, 0.8328], ["Au", "2a", 0, 0, 0.6642], ["Au", "2b", 0.5, 0, 0.6592], ["Au", "4c", 0.2532, 0, 0.4983]], "relaxed_in": "r²SCAN", "starting_structure": "a calculated one from the Alexandria database"}, "values": {"sites": {"Au1": {"isomer_shift_mm_per_s": null, "quadrupole_splitting_mm_per_s": 0.51, "Vzz_1e21_V_per_m2": 4.82, "asymmetry": 0.02, "Vzz_axis": "along c"}, "Au2": {"isomer_shift_mm_per_s": null, "quadrupole_splitting_mm_per_s": -1.03, "Vzz_1e21_V_per_m2": -9.27, "asymmetry": 0.54, "Vzz_axis": "along a"}, "Au3": {"isomer_shift_mm_per_s": null, "quadrupole_splitting_mm_per_s": -0.7, "Vzz_1e21_V_per_m2": -6.44, "asymmetry": 0.34, "Vzz_axis": "at 36° to its shortest bond (to Au)"}}}, "ground_state": {"method": "r²SCAN", "program": "dft", "energy_above_hull_meV_per_atom": 75, "magnetic_order": "none"}, "notes_on_the_results": {"notes": ["The parameters are for atoms at rest. Velocities are for the γ ray of 77.3 keV. The splitting has the sign of eQVzz, for the ground level's tabulated quadrupole moment Q of +547 mb (Stone, IAEA, INDC(NDS)-0833, 2021). A site's number counts its element's sites in the structure's order.", "At Au1 the isomer shift comes out as +0.82 mm/s.", "At Au1, a coarser mesh of k-points changes the quadrupole splitting by 0.09 mm/s.", "At Au2 the isomer shift comes out as +1.34 mm/s.", "At Au2, a coarser mesh of k-points changes the quadrupole splitting by 0.06 mm/s.", "At Au3 the isomer shift comes out as +1.33 mm/s.", "At Au3, a coarser mesh of k-points changes the quadrupole splitting by 0.06 mm/s.", "By Löwdin's projections in the DFT code, Au1's d orbitals hold 9.77 electrons, and dxy + dx²−y² − (dxz + dyz)/2 − dz² is 0.00, with z along the axis of Vzz; Au2's d orbitals hold 9.78 electrons, and dxy + dx²−y² − (dxz + dyz)/2 − dz² is +0.02, with z along the axis of Vzz; Au3's d orbitals hold 9.78 electrons, and dxy + dx²−y² − (dxz + dyz)/2 − dz² is +0.02, with z along the axis of Vzz. These counts move charge from anions to cations, so they compare only between sites with like neighbours, and to about 0.03 electron. A positive imbalance makes Vzz more positive, but uneven p orbitals, which aren't counted, often outweigh it.", "The isomer shift is against a source in Pt, from the density at the nucleus by a straight line that is fitted to the measured shifts of 12 sites. It misses those by nearly a fifth of their range, so the shift isn't given as a value.", "The remaining notes are on the crystal's structure and ground state.", "Another structure of this formula, one from Alexandria in space group C2/m, lies 64 meV per atom below the crystal."]}, "run_times": {"this_property": ["r²SCAN single point with electric field gradients (11 atoms, 960 k-points): 1.9 min on 4 vCPUs (Intel Xeon).", "r²SCAN single point with electric field gradients on a coarser k-mesh as a check (11 atoms, 432 k-points): 48 s on 4 vCPUs (Intel Xeon).", "r²SCAN single point (11 atoms, 432 k-points): 45 s on 4 vCPUs (AMD EPYC).", "Together these used 14 vCPU-minutes."]}}